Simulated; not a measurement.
{"formula": "Mn3As2", "space_group": "C2/m", "property": "orbital make-up of the electronic states", "method": {"name": "r²SCAN, with Löwdin's projections of the states", "program": "our DFT code", "known_error": "In our tests on 61 crystals, our DFT code and VASP agreed within 0.05 eV on a centre and 1 point on a share nine times in ten, but another choice of orbitals often changes a share by 10 to 60% of itself, and typically moves a centre by 0.1 eV, or by 0.3 for an early metal's d and 0.7 for a metal's p."}, "notes": ["Our DFT code projects the states on free atoms' orbitals, made orthogonal by Löwdin's method, and our own script averages over energy, so counts and shares are approximate.", "A shell's centre is the mean energy of the middle 80% of its filled states, over all its element's atoms, and its marks are the means around their 10% and 90% points. Its count includes its share of the bonds, so a formally empty shell has one too.", "Energies are from the Fermi level, and states are counted down to −12 eV, or −17 for As 4s and As 4p. A shell may have gaps between its marks, so its centre is a mean and needn't be a level. Weight in a distant band can pull a mark far out, and the centre too.", "Densities of states are of both spins, and are converged to about 5%, except beside narrow peaks and in dips. Those at the Fermi level are averaged over about 0.1 eV, so beside a steep edge they take in its tail.", "The rest of the states lies in shells that aren't named, such as most elements' outer s, or in no orbital, as between the atoms. Most metals' empty p shells aren't projected on, so their neighbours' counts and shares take in part of that weight.", "The remaining notes are on the crystal's structure and ground state.", "A non-collinear magnetic order, of which none was calculated, may be lower.", "r²SCAN can give a metal moments that are too large, or that the real one lacks, and can choose the wrong order.", "r²SCAN's large moments on Mn made several metals' volumes over 5% too large in our tests."], "caution": "The crystal's structure or ground state is in some doubt; see the notes after the results.", "structure": {"cell": {"a": 13.318, "b": 3.73, "c": 9.263, "beta": 132.11}, "sites": [["Mn", "2a", 0, 0, 0], ["Mn", "2d", 0, 0.5, 0.5], ["Mn", "4i", 0.1206, 0, 0.4211], ["Mn", "4i", 0.2003, 0, 0.8282], ["As", "4i", 0.2521, 0, 0.316], ["As", "4i", 0.4419, 0, 0.1606]], "relaxed_in": "r²SCAN", "starting_structure": "a calculated one from the Materials Project"}, "values": {"filled_shells": {"Mn 3d": {"electrons_per_atom": 5.5, "centre_eV": -3.51, "lower_mark_eV": -5.0, "upper_mark_eV": -1.5}, "As 4s": {"electrons_per_atom": 1.7, "centre_eV": -11.7, "lower_mark_eV": -12.6, "upper_mark_eV": -7.2}, "As 4p": {"electrons_per_atom": 4.3, "centre_eV": -3.77, "lower_mark_eV": -6.1, "upper_mark_eV": -1.1}}, "states_at_the_fermi_level_per_eV_per_atom": 0.3, "mean_states_per_eV_per_atom_in_ranges_from_the_fermi_level": {"−1.5 to 0 eV": 0.4, "−0.3 to 0 eV": 0.28, "0 to 0.3 eV": 0.35, "0 to 1.5 eV": 0.68}, "shares_at_the_fermi_level_percent": {"Mn 3d": 57, "As 4p": 30, "As 4s": 1, "the rest": 12}, "states_at_the_fermi_level_per_eV_per_atom_of_its_element": {"Mn 3d": 0.28, "As 4s": 0.01, "As 4p": 0.22}}, "ground_state": {"method": "r²SCAN", "program": "our DFT code", "energy_above_hull_meV_per_atom": 31, "magnetic_order": "antiferromagnetic", "kind_of_order_is_decided_in_this_method": false}, "notes_on_the_results": {"notes": ["Within 1.5 eV of the Fermi level the density of states, per eV and atom and averaged over about 0.1 eV, is highest (1.21) at the upper end of that range. Within 1.5 eV of the Fermi level it is lowest (0.27) at +0.35 eV.", "The remaining notes are on the crystal's structure and ground state.", "The crystal lies 31 meV per atom above another structure of this formula, one from our own calculations in space group Ibam.", "The magnetic order is undecided, since the lowest states are too close to rank with confidence."]}, "run_times": {"this_property": ["Our DFT code, r²SCAN single point with density of states (20 atoms, 160 k-points, 882-point k-mesh for the density of states, spin-polarised): 4.0 min on 16 vCPUs (AMD EPYC)."]}}